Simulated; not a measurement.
{"formula": "Fe3Al2Si3O12", "space_group": "Ia-3d", "property": "the elastic constants, and the bulk, shear and Young's moduli", "method": {"name": "small strains, starting from the crystal as relaxed in r²SCAN+rVV10", "program": "our DFT code", "run_in": "r²SCAN+rVV10", "as_run": ["Our DFT code strained the relaxed crystal, in r²SCAN+rVV10."], "in_general": "The cell is strained slightly along each independent direction, its atoms are relaxed, and the elastic constants are read from the stresses, in the ground state's own method and magnetic order. The moduli are Hill's means for a dense polycrystal at 0 K. They say how a perfect crystal gives at first, and nothing of when it yields or breaks. Our DFT code, VASP or ABINIT gives the forces and stresses, and our own scripts fit the constants to them. Outside our DFT code they also relax the atoms, and they correct VASP's stress for its cutoff."}, "notes": ["Our DFT code strained the relaxed crystal, in r²SCAN+rVV10."], "caution": "Some of these results are doubtful; see the notes after them.", "structure": {"cell": {"a": 11.484}, "sites": [["Fe", "24c", 0.125, 0, 0.25], ["Al", "16a", 0, 0, 0], ["Si", "24d", 0.375, 0, 0.25], ["O", "96h", 0.0341, 0.0498, 0.6526]], "relaxed_in": "r²SCAN+rVV10", "starting_structure": "a measured one from the Crystallography Open Database"}, "values": {"bulk_modulus_in_GPa": null, "shear_modulus_in_GPa": null, "Young's_modulus_in_GPa": null}, "notes_on_the_results": {"notes": ["Stiffness: no reliable result. A strained cell lies 0.3 meV per atom lower than it would if its stress were linear in the strain, so the stresses give no reliable elastic constants. That can happen where a strain lets an open shell's orbitals or spins settle into another state, or where the crystal is near an instability.", "A linear fit to the stresses all the same gives, in GPa, C₁₁ = 317, C₁₂ = 118, C₄₄ = 91.6 (atoms relaxed under strains of about 1%, averaged over magnetic domains). Hill's mean of those gives a bulk modulus of 184 GPa and a shear modulus of 94.6 GPa. These numbers may be far off, and don't count as results."], "on_the_method": {"caveats": ["Its ground state is ferrimagnetic by opposed spins, unequal in size or number, on sites that are all alike in the starting structure."]}}, "run_times": {"this_calculation": ["Our DFT code, r²SCAN+rVV10 relaxation in a fixed cell for the elastic constants, 7 runs (80 atoms, 72 k-points, spin-polarised): from 11 min (5 steps) to 28 min (4 steps) on 16 vCPUs, summing to 1.7 h.", "Our DFT code, r²SCAN+rVV10 single point for the elastic constants (80 atoms, 72 k-points, spin-polarised): 3.8 min on 16 vCPUs (Intel Xeon).", "Together these used 28 vCPU-hours."]}}